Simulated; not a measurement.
{"formula": "Hf4WIn3", "space_group": "P4/mmm", "property": "Bader charges", "method": {"name": "r²SCAN, with Bader's analysis of the density", "program": "our DFT code", "known_error": "In our tests on over 100 crystals, our DFT code's and VASP's mean charges of an element differed by 0.01 e in the median, and by about 0.3 e at most, in perchlorates, where our DFT code's match a calculation with all the electrons."}, "notes": ["Sites are numbered by element in the order of the structure's list, and are given only where an element's atoms differ by 0.05 e or more.", "A Bader charge is not an oxidation state: in a salt it's usually smaller, and in an alloy it also counts how the atoms share the space.", "Our own script averages the atoms' charges, and gives any maximum of the density on a bond between two like atoms of a non-metal or metalloid to those atoms.", "Electrons between the atoms, as in an electride, count as an atom's unless the density has a maximum there.", "The values leave out spin–orbit coupling."], "structure": {"cell": {"a": 3.337, "c": 15.029}, "sites": [["Hf", "2g", 0, 0, 0.1024], ["Hf", "2g", 0, 0, 0.3645], ["W", "1c", 0.5, 0.5, 0], ["In", "1d", 0.5, 0.5, 0.5], ["In", "2h", 0.5, 0.5, 0.235]], "relaxed_in": "r²SCAN", "starting_structure": "a calculated one from the Alexandria database"}, "values": {"mean_charges_e": {"Hf": 0.99, "W": -1.4, "In": -0.86}, "charges_of_unlike_sites_e": {"Hf1": 1.11, "Hf2": 0.87}, "mean_basin_volumes_Å3": {"Hf": 17.3, "W": 22.8, "In": 25.1}}, "ground_state": {"method": "r²SCAN", "program": "our DFT code", "energy_above_hull_meV_per_atom": 79, "magnetic_order": "none"}, "run_times": {"this_property": ["Our DFT code, r²SCAN single point with Bader charges (8 atoms, 512 k-points): 45 s on 4 vCPUs (Intel Xeon)."]}}